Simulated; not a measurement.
{"property": "adsorption energy", "adsorbate": "SO2", "adsorbate_name": "sulfur dioxide", "adsorbate_formula": "O2S", "surface": "bare monoclinic HfO₂(-111)", "series": ["Adsorption of SO2 on bare oxides, changing the oxide", "Adsorption of SO2 on monoclinic HfO₂(-111), changing how the surface is ended"], "definition": "The energy of the slab with one adsorbate, less those of the relaxed clean slab and the free adsorbate, so that a negative one means binding. It has no zero-point, thermal or spin–orbit term.", "method": "Plane-wave PAW DFT, with a dipole correction and Gaussian smearing of 0.01 eV, extrapolated to none. r²SCAN+rVV10 relaxed the slabs at a cutoff of 570 eV with the Γ point. rev-vdW-DF2, RPBE-D3, HSE06-D3 and ωB97M-V are self-consistent single points on those structures, at 510 eV (570 for ωB97M-V). D3 is the dftd3 library's, with zero damping for RPBE and Becke–Johnson damping for HSE06. The free adsorbate is in a box, at Γ. The DFT code's cutoffs are the middle of a smooth edge, and its single points have its search for lower electronic states. The slab's runs have no spin, and that with the adsorbate was tested for a magnetic state.", "slab": "The slab was cut from the bulk crystal, with 3 trilayers, of which the lowest is held. Its back is bare and relaxed. Its cell has 72 O and 36 Hf, and one adsorbate on one side, which is 0.76 per nm².", "search": "The learned potential PET-MAD with D3 proposed poses from 80 starts and 24 further moves. DFT took a few steps in 6 trials, and went on to relax 2. The search was for the whole molecule, and didn't look for its reactions, whose products may lie much lower. Starts were put in contact, so a barrier may lie between the gas and a structure here.", "known_errors": "Against 25 measured energies of small molecules on bare MgO, TiO₂ and ZnO, r²SCAN+rVV10 passed our check. It missed them by 0.12 eV on average (20% of their mean), always binding too strongly, and changes between like cases by 0.08 eV (23%). The other methods' errors in the energies were 9% in rev-vdW-DF2, 17% in RPBE-D3, 24% in HSE06-D3 and 19% in ωB97M-V. None of those adsorbates had S, so this case counts as unchecked. In 76 adsorptions of molecules on silicon and, less often, its oxide and nitride, mostly weak ones, the mean differences from our values corrected to CCSD(T) were 8% (0.05 eV) for r²SCAN+rVV10, 10% for rev-vdW-DF2, 12% for ωB97M-V, 15% for RPBE-D3 and 17% for HSE06-D3. In 70 random cases, two searches that were at least as thorough as this one differed by over 0.05 eV in five (by up to 1.2 eV, or about 50%), and in a sixth only one of them found a minimum with the molecule whole. So a lower structure is missed in a few per cent or more. In 25 cases, 1.3 to 2 times the area moved the energy by 0.02 eV on average (1%), and 0.19 at most. In 27 cases on nine crystalline faces, a slab half as thick again moved it by 0.01 eV on average (1%) and 0.08 at most, but on rutile TiO₂(110) the thickness moved it by up to 0.3 eV (12%).", "adsorption_energy_eV": {"r²SCAN+rVV10": -2.47, "rev-vdW-DF2": -2.0, "RPBE-D3": -1.53, "HSE06-D3": -2.57, "ωB97M-V": -2.56}, "agreement": "The 5 functionals agree on the sign. They span 1.04 eV, or 42% of r²SCAN+rVV10's value.", "log10_of_the_desorption_rate_per_s": {"about": "Only an estimate, which takes the binding energy for the barrier. Its prefactor of 1e16 per second is assumed, and could be off by two or three powers of ten. Each 0.1 eV of error in the energy is about another, and r²SCAN+rVV10 mostly binds too strongly, so the true rate is probably higher, and may lie outside the range. A reaction may come first.", "150 °C": {"r²SCAN+rVV10": -13, "range_over_the_functionals": [-15, -2]}, "300 °C": {"r²SCAN+rVV10": -6, "range_over_the_functionals": [-7, 3]}}, "in_r²SCAN+rVV10": {"geometry": {"about": "A bond here is a distance within 0.4 Å of the sum of two covalent radii, or 0.3 Å with H.", "binding": "2 of its O are each bonded to 1 Hf of the surface; its S is bonded to 1 O of the surface.", "bonds_to_the_surface": {"adsorbate O (which had bonds to 1 S) to surface Hf (which had bonds to 6 O)": {"ang": [2.18, 2.23], "bond_index_ICOBI": [0.49, 0.46]}, "adsorbate S (which had bonds to 2 O) to surface O (which had bonds to 2 Hf)": {"ang": [1.6], "bond_index_ICOBI": [0.8]}}, "height_of_its_lowest_O_over_the_outermost_O_ang": 0.67, "its_most_changed_bonds_free_and_adsorbed_ang": {"S–O": [[1.437, 1.527], [1.437, 1.526]]}, "angles_free_and_adsorbed_deg": {"at its bonded S": [[119.1], [109.5]]}, "largest_move_in_the_slab_but_for_H_ang": {"O": 0.48}, "shortest_distance_to_its_periodic_images_ang": 9.55}, "parts_of_the_energy_eV": {"straining_the_slab": 1.96, "straining_the_adsorbate": 0.52, "joining_the_two_in_those_shapes": -4.95}, "rVV10's_term_within_the_whole_eV": -0.32, "bader_charges_e": {"net_on_the_adsorbate's_atoms": -0.12, "at_its_closest_bonds_before_and_after": {"adsorbate O (which had bonds to 1 S)": [-1.23, -1.37], "surface Hf (which had bonds to 6 O)": [2.69, 2.73], "adsorbate S (which had bonds to 2 O)": [2.46, 2.61], "surface O (which had bonds to 2 Hf)": [-1.25, -1.36]}}, "dipole_of_the_free_adsorbate_debye": 1.56, "shift_of_the_vacuum_level_on_adsorption_eV": 0.19, "vibrations": {"about": "Harmonic and unscaled. The slab is fixed but for atoms bonded to the adsorbate (unless 6.5 or more times as heavy as their partner), so some modes are partly the slab's. The zero-point change is with all of it fixed. The adsorbed list has only modes with over 12% of their kinetic energy on the adsorbate, so it may lack the S–O stretching against the surface, in which mostly the slab's lighter atom moves. Modes against the surface are rough, and those under 100 cm⁻¹ aren't listed.", "free_per_cm": [1369, 1166, 519], "adsorbed_per_cm": [986, 960, 805, 651, 510, 419, 315, 293, 278, 198, 163, 142], "change_of_zero_point_energy_on_adsorption_eV": 0.08}, "other_relaxed_structures": [{"binding": "1 of its O is bonded to 1 Hf of the surface; 1 of its O is bonded to 2 Hf of the surface; its S is bonded to 1 O of the surface.", "closest_bonds": ["adsorbate O (which had bonds to 1 S) to surface Hf (which had bonds to 6 O), 2.19 Å", "adsorbate O (which had bonds to 1 S) to surface Hf (which had bonds to 6 O), 2.31 Å"], "energy_from_the_same_zero_eV": -2.34}], "structure": {"about": "In Å, from the slab's nearest atom, with z along the outward normal.", "cell_ang": [[11.87, 0.0, 0.0], [-4.945, 11.033, 0.0], [0.0, 0.0, 26.0]], "adsorbate": ["O 1.03 2.15 0.64", "S 0.12 1.06 1.20", "O -1.33 1.50 1.11"], "nearest_atoms_of_the_slab": ["O 0.00 0.00 0.00", "Hf 1.37 2.98 -1.36", "Hf -1.89 0.91 -0.96", "O -2.97 2.77 -0.56", "O -0.64 2.42 -1.45", "O 3.41 2.60 -0.71", "O 1.83 1.01 -2.00", "O 0.27 4.76 -1.06", "O -2.97 -1.04 -0.58", "Hf 0.94 -0.95 -1.64", "Hf -1.74 4.25 -1.27", "O 2.70 -0.98 -0.53", "Hf 3.90 0.59 -1.22"]}}, "orbital_levels_from_the_vacuum_eV": {"about": "A thin slab's edges differ from a thick crystal's, and may be those of either face. An empty level within 1.2 eV of the vacuum is left out.", "r²SCAN+rVV10": {"clean_slab_over_the_whole_zone": {"highest_filled": -6.84, "lowest_empty": -2.36}, "free_adsorbate": {"highest_filled": -8.32, "lowest_empty": -4.34}, "clean_slab_on_the_mesh": {"highest_filled": -6.86, "lowest_empty": -2.3}, "with_the_adsorbate_on_the_mesh": {"highest_filled": -7.04, "lowest_empty": -2.5, "shares_of_those_on_the_adsorbate": [0.56, 0.0]}}, "HSE06": {"clean_slab_over_the_whole_zone": {"highest_filled": -7.52, "lowest_empty": -1.91}, "free_adsorbate": {"highest_filled": -9.21, "lowest_empty": -3.88}, "with_the_adsorbate_on_the_mesh": {"highest_filled": -7.72, "lowest_empty": -2.05, "shares_of_those_on_the_adsorbate": [0.57, 0.0]}}}, "runs_below": "They are those on the slab with its adsorbate, and any that ran out of memory. The references' had like inputs, and are left out with their warnings. The first steps were stopped after six on purpose, which the DFT code can call a failure.", "run_times": ["search for poses with the learned potential PET-MAD-S 1.6.0 and D3 (111 atoms): 908 s on 16 vCPUs (AMD EPYC).", "r²SCAN+rVV10 first steps from several poses in the DFT code, 2 runs (111 atoms): 334 to 500 s each on 8 vCPUs (Intel Xeon).", "r²SCAN+rVV10 forces at displaced structures, for vibrations, in the DFT code (111 atoms): 2,693 s on 8 vCPUs (Intel Xeon).", "r²SCAN+rVV10 single point, 2 runs (111 atoms): 199 to 408 s each on 8 vCPUs (AMD EPYC).", "rev-vdW-DF2 and RPBE single points (111 atoms): 85 s on 8 vCPUs (AMD EPYC).", "HSE06 single point (111 atoms): 1,253 s on 8 vCPUs (Intel Xeon).", "run in the DFT code that needed more memory: 1,634 s on 8 vCPUs (Intel Xeon).", "ωB97M-V single point (111 atoms): 1,259 s on 16 vCPUs (AMD EPYC)."]}